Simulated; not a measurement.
{"formula": "NaAu3HfTe4", "space_group": "P-43m", "property": "refractive index and optical absorption", "method": {"name": "r²SCAN+rVV10 by independent particles, moved to HSE06's gap, without excitons, local fields, phonons or spin–orbit coupling", "program": "dft", "known_error": "In our tests on 54 crystals with direct gaps over 1.2 eV, it missed the refractive index measured below the gap by 3% on average, while Abbe numbers were about a quarter too high, and absorption near the edge was often only half the measured."}, "notes": ["The onsets share the error of HSE06's gap. In our tests on 150 semiconductors to which it gave 1 to 4 eV, HSE06 missed the measured gap by 0.3 eV on average, and was up to about 1 eV too narrow in ionic ones.", "The remaining notes are on the crystal's structure and ground state.", "Without spin–orbit coupling, a narrow gap in r²SCAN+rVV10 of a compound of Sb, Te, Hg or Tl can be too wide as well as too narrow."], "caution": "Some of these results are doubtful; see the notes after them.", "structure": {"cell": {"a": 6.491}, "sites": [["Na", "1a", 0, 0, 0], ["Au", "3c", 0, 0.5, 0.5], ["Hf", "1b", 0.5, 0.5, 0.5], ["Te", "4e", 0.2577, 0.2577, 0.2577]], "relaxed_in": "r²SCAN+rVV10", "starting_structure": "a calculated one from the Open Quantum Materials Database"}, "values": {"refractive_index_at_long_wavelengths": 2.92, "electronic_permittivity": 8.52, "refractive_index_at_589_nm": 3.45, "abbe_number": null, "onset_of_direct_absorption_at_1_per_μm_eV": 1.68, "onset_above_band_gap_eV": 0.26, "onset_of_direct_absorption_at_10_per_μm_eV": 2.32, "direct_absorption_at_589_nm_per_μm": 5.3, "efficiency_of_an_ideal_solar_cell_0.5_μm_thick_by_direct_absorption_percent": 23.3}, "ground_state": {"method": "r²SCAN+rVV10", "program": "dft", "energy_above_hull_meV_per_atom": 103, "magnetic_order": "none"}, "notes_on_the_results": {"notes": ["Every transition is moved up by 0.59 eV, which makes the least direct gap 1.66 eV, as in HSE06. The band gap in HSE06 is 1.41 eV, and without phonons nothing is absorbed between the two.", "The transition across r²SCAN+rVV10's least direct gap, at Γ, is allowed: its Kane energy 2|p|²/m is 6.64 eV, as a mean over polarisations. That is summed over the 3 transitions within about 0.03 eV of the lowest.", "Up to 9 eV, the mean ε₂, smoothed by 0.1 eV, has peaks of 12 at 3.5 eV, 9.0 at 4.7 eV, 8.2 at 7.1 eV and 6.3 at 8.3 eV.", "Light of 589 nm lies above the direct gap, so the index there is the real part of a complex one, which we haven't tested and which can change fast with the wavelength. The index rises by 0.2962 from 656 to 486 nm, for an Abbe number of 8.3, which doesn't count, since the crystal absorbs at or near those wavelengths.", "Sunlight (AM1.5G) offers 32.3 mA/cm² above the band gap of 1.41 eV, of which a film 500 nm thick on a mirror, with no reflection at its front, absorbs 22.9 by direct transitions. With only the radiative loss of a perfect absorber with that gap, a film's efficiency would be 23.3%.", "Spin–orbit coupling, which is left out, narrows the least direct gap by 0.07 eV, and may move the onsets by as much."]}, "run_times": {"this_property": ["HSE06 single point with band energies (9 atoms, 54 k-points, bands at 1 k-point): 26 s on 16 vCPUs (Intel Xeon).", "r²SCAN+rVV10 single point with independent-particle optics (9 atoms, 128 k-points, 132 bands, k·p interpolation between the k-points): 1.8 min on 4 vCPUs (Intel Xeon).", "r²SCAN+rVV10 single point with independent-particle optics (9 atoms, 128 k-points, 1 k-point for the optics, 20 empty bands): 60 s on 4 vCPUs (Intel Xeon).", "Together these used 18 vCPU-minutes."]}}